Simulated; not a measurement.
{"formula": "BeSiN2", "space_group": "I-42d", "property": "point defect", "of": {"defect": "interstitial N"}, "method": {"name": "HSE06 supercell at one k-point, with the atoms held where r²SCAN left them after a search in PBEsol, and corrected for its size", "program": "VASP 6.6.1, with our DFT code for the band gap and the permittivities, and pydefect 0.10.1 for the correction"}, "notes": ["Charges from +3 to −3 were calculated, in a supercell of 96 atoms whose images lie 9.5 Å apart. There, at one mean-value k-point, away from Γ, VASP relaxed 25 defect structures with PBEsol, and then, with r²SCAN, the best at each charge that the defect held. A relaxation stops, often at its first step in the second functional, once it is predicted to gain under 4 meV more in the first or 8 meV in the second, and that gain is counted. One that runs out of steps may have up to 50 meV left. The size correction (after Kumagai and Oba) uses a static permittivity of 8.2 to 8.4 by axis.", "Each charge's spin was chosen at a k-point that splits degenerate levels, and in PBEsol unless another came close there, so a higher one may be the true one. Only its likeliest places were calculated, so a lower one may have been missed. Only the nearest neighbours are listed, so longer bonds may be left out.", "The remaining notes are on the crystal's structure and ground state.", "The gap in r²SCAN is typically 20 to 30% too narrow, by our tests."], "caution": "Some of these results are doubtful; see the notes after them.", "values": {"host_band_gap_eV": 4.87, "stable_charges": [2, 1, 0, -1], "transition_levels": [{"charges": "+2/+1", "above_valence_band_eV": 0.74, "below_conduction_band_eV": 4.13}, {"charges": "+1/0", "above_valence_band_eV": 2.37, "below_conduction_band_eV": 2.5}, {"charges": "0/-1", "above_valence_band_eV": 3.67, "below_conduction_band_eV": 1.2}]}, "structure": {"cell": {"a": 4.051, "c": 8.116}, "sites": [["Be", "4a", 0, 0, 0], ["Si", "4b", 0, 0, 0.5], ["N", "8d", 0.2558, 0.25, 0.125]], "relaxed_in": "r²SCAN", "starting_structure": "a calculated one from the Alexandria database"}, "ground_state": {"method": "r²SCAN", "program": "our DFT code", "energy_above_hull_meV_per_atom": 0, "magnetic_order": "none"}, "notes_on_the_results": {"notes": ["VASP then ran HSE06 on five of the defect's structures and on the perfect cell, with the atoms held. Those are the states that were stable in r²SCAN or might become so, and the hybrid hasn't tested any other charge. The valence-band top is the perfect cell's highest level, moved by r²SCAN's step from its k-point to the true top, and the gap of 4.9 eV is HSE06's by our DFT code.", "As the Fermi level rises through the gap, the defect's charge goes from +2 to +1, then 0, then −1. (+2/+1) lies 0.74 eV above the valence-band top and 4.13 eV below the conduction-band bottom. (+1/0) lies 2.37 eV above the valence-band top and 2.50 eV below the conduction-band bottom. (0/−1) lies 3.67 eV above the valence-band top and 1.20 eV below the conduction-band bottom.", "Counting from the valence-band top, the study from r²SCAN's energies, in the same gap, has (+3/+2) at 0.11 eV; (+2/+1) at 0.96 eV; (+1/0) at 2.52 eV; (0/−1) at 3.82 eV.", "At a charge of −1, it has 1 N at 1.45 Å, 1 Si at 1.62 Å and 1 Be at 1.75 Å, and one N atom has moved 0.8 Å away from it. At a charge of 0, with one unpaired electron and 64% of the atoms' spin on one N, it has 1 N at 1.39 Å and 1 Be at 1.52 Å. At a charge of +1, with two unpaired electrons and 77% of the atoms' spin on two N, it has 1 N at 1.27 Å. At a charge of +2, with one unpaired electron and 68% of the atoms' spin on one N, it has 1 N at 1.21 Å.", "At a charge of +3, HSE06 leaves a force of 1.6 eV/Å, net of any in the perfect cell, on an atom of a localised state that misses being stable by 0.23 eV, so that state might gain up to some tenths of an eV by relaxing.", "HSE06 often makes so wide a gap too narrow, by a few tenths of an eV or, in the widest, by over 2 eV, so levels may lie further from one edge or both than is given, and one just inside the true gap may be missed.", "Another form of this crystal is 2 meV per atom lower, so this one may be unstable to a distortion that this supercell can't hold."], "on_the_method": {"known_error": "This sort of defect wasn't checked systematically, but donors' levels deeper than 0.1 eV were 0.3 eV from measured ones on average, and anion vacancies' 0.5 eV."}}, "run_times": {"this_property": ["Our DFT code, r²SCAN single point (8 atoms, 128 k-points): 5 s on 4 vCPUs (Intel Xeon).", "Our DFT code, HSE06 single point with band energies (8 atoms, 75 k-points, bands at 1 k-point): 8 s on 16 vCPUs (Intel Xeon).", "Our DFT code, r²SCAN single point with band energies (8 atoms, 245 k-points, bands at 4 k-points): 5 s on 4 vCPUs (Intel Xeon).", "Our DFT code, r²SCAN DFPT Γ-point phonons, permittivity and Born charges with their ground state (8 atoms, 128 k-points, further k-points of its own for the field's response): 17 s on 4 vCPUs (AMD EPYC).", "pydefect, finite-size charge corrections, 33 runs: 1 to 3 s each on 4 vCPUs, summing to 72 s.", "Its runs, timed or not, include those on the perfect crystal, and the semilocal search for the defect's structures."]}}